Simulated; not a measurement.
{"formula": "TiO(SO4)·H2O", "space_group": "P2_12_12_1", "property": "surface energy and band edges", "of": {"face": "(1 0 1)", "termination": "half a plane of O, with 2 O at 0.27 Å and O at 0.38 Å beneath it as cut"}, "method": {"name": "r²SCAN on a slab, with HSE06 for the band edges that are marked so", "program": "dft", "known_error": "In our tests on ten faces, ionisation energies were on average 0.4 eV off in HSE06 and 0.8 in r²SCAN, and up to 1.1 and 1.7 too low (MgO), and seven faces' affinities 0.3 and 0.4 eV off on average, and up to 0.9 and 1.2; the surface energy is untested."}, "notes": ["The band edges are the crystal's own, and leave out the face's states in the gap.", "The cut leaves half of one plane on each side, and a face that ends in a whole plane can have very different values.", "The cut breaks 6.3 Ti–O (1.84 to 2.08 Å) and 2.1 H–O (0.97 Å) bonds per nm², besides 2.1 H···O (1.84 Å) hydrogen bonds, for the two new faces together.", "The slab is bare and stoichiometric. A learned potential (PET-OMat) chose its cut and starting positions, from which r²SCAN relaxed it, with its middle held. A reconstruction may have been missed.", "The remaining notes are on the crystal's structure and ground state.", "In a wide-gap oxide of Ti, V, Nb, Ta, Mo or W, the gap in r²SCAN is typically 0 to 15% below the measured edge of absorption, by our tests."], "caution": "Some of these results are doubtful; see the notes after them.", "structure": {"cell": {"a": 5.1, "b": 8.654, "c": 9.822}, "sites": [["Ti", "4a", 0.2437, 0.2114, 0.3794], ["H", "4a", 0.0727, 0.0752, 0.9502], ["H", "4a", 0.1143, 0.9274, 0.4689], ["S", "4a", 0.2334, 0.5847, 0.3241], ["O", "4a", 0.0342, 0.1374, 0.2108], ["O", "4a", 0.0399, 0.7321, 0.0212], ["O", "4a", 0.0728, 0.337, 0.738], ["O", "4a", 0.2193, 0.3876, 0.9685], ["O", "4a", 0.2348, 0.0226, 0.9256], ["O", "4a", 0.251, 0.5845, 0.7922]], "relaxed_in": "r²SCAN", "starting_structure": "a calculated one from the Materials Project", "slab": {"atoms": 200, "thickness_A": 22.6, "surface_cell": {"a": 8.65, "b": 11.07, "gamma": 90.0}}}, "values": {"surface_energy_J_per_m2": 0.45, "ionisation_energy_eV": 8.23, "electron_affinity_eV": 5.17, "ionisation_energy_hse06_eV": 9.03, "electron_affinity_hse06_eV": 4.83, "gap_at_face_eV": 2.71, "filled_surface_states_above_valence_top_eV": 0.34, "tensile_surface_stress_averaged_over_directions_N_per_m": 0.2, "outer_atoms_move_out_from_slab_middle_A": {"O": -0.22}}, "ground_state": {"method": "r²SCAN", "program": "dft", "energy_above_hull_meV_per_atom": 0, "magnetic_order": "none"}, "notes_on_the_results": {"notes": ["Relaxing forms new H–O bonds of 0.98 Å in place of severed ones.", "It moves H atoms by up to 2.6 Å, so the values are of a face that has rearranged, and may no longer end as it was cut."]}, "run_times": {"this_property": ["The learned potential PET-OMat, first guess at the structure, which DFT may not use (40 atoms): 14 s on 4 vCPUs (Intel Xeon).", "The learned potential PET-OMat, screening and relaxations of candidate slabs, 4 runs: from 3.8 min (at most 128 atoms, 1 face) to 16 min (at most 128 atoms, 10 faces) on 16 vCPUs, summing to 36 min.", "r²SCAN relaxation in a fixed cell, 6 runs (cell with vacuum): from 35 s (80 atoms, 8 k-points, 9 steps) to 2.1 min (200 atoms, 4 k-points, 11 steps) on 16 vCPUs, summing to 7.9 min.", "r²SCAN single point, 9 runs (cell with vacuum): from 12 s (80 atoms, 6 k-points) to 78 s (200 atoms, 6 k-points) on 16 vCPUs, summing to 5.3 min.", "r²SCAN single point, 3 runs (40 atoms, 36 k-points): 36 to 47 s each on 4 vCPUs (Intel Xeon), summing to 2.0 min.", "r²SCAN single point with band energies, 3 runs (cell with vacuum): from 86 s (120 atoms, 12 k-points, bands at 18 k-points) to 2.4 min (200 atoms, 6 k-points, bands at 14 k-points) on 16 vCPUs (AMD EPYC), summing to 5.4 min.", "r²SCAN single point with band energies, 2 runs (40 atoms, bands at 1 k-point): 23 s (16 k-points) and 26 s (18 k-points) on 4 vCPUs (Intel Xeon).", "HSE06 single point with band energies (40 atoms, 18 k-points, bands at 1 k-point): 30 s on 16 vCPUs (AMD EPYC).", "HSE06 single point, 3 runs (cell with vacuum): from 82 s (80 atoms, 6 k-points) to 2.8 min (120 atoms, 4 k-points) on 16 vCPUs (AMD EPYC), summing to 6.2 min.", "Together these used 17 vCPU-hours.", "These runs were for 3 cuts of its faces together."]}}